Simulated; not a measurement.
{"formula": "Na3Sr3Sb2P", "space_group": "P-62m", "property": "Mössbauer parameters", "of": {"nucleus": "121Sb"}, "method": {"name": "r²SCAN+rVV10", "program": "dft", "known_error": "In our tests its isomer shifts missed 16 measured ones by 0.5 mm/s on average, and its quadrupole couplings missed 83 measured ones of various elements, three of them Sb's, by 10% in the median."}, "notes": ["The parameters are for atoms at rest. Velocities are for the γ ray of 37.13 keV. The coupling is eQVzz, for the ground level's tabulated quadrupole moment Q of −543 mb (Stone, IAEA, INDC(NDS)-0833, 2021).", "The isomer shift is against InSb, from the density at the nucleus by a straight line that is fitted to the measured shifts of 16 sites. In our tests that line put InSb itself at +0.47 mm/s, and not at zero. How well it ranks similar crystals hasn't been tested.", "Spin–orbit coupling is left out, which can move the gradients at and beside Sb. In our tests it moved some heavy elements' by next to nothing, and Bi's in Bi₂Se₃ by over half.", "The remaining notes are on the crystal's structure and ground state.", "The gap in r²SCAN+rVV10 is typically 20 to 30% too narrow, by our tests."], "structure": {"cell": {"a": 8.049, "c": 4.729}, "sites": [["Na", "3f", 0.2313, 0, 0], ["Sr", "3g", 0.6032, 0, 0.5], ["Sb", "2c", "1/3", "2/3", 0], ["P", "1b", 0, 0, 0.5]], "relaxed_in": "r²SCAN+rVV10", "starting_structure": "a calculated one from the Open Quantum Materials Database"}, "values": {"sites": {"Sb": {"isomer_shift_mm_per_s": 1.53, "quadrupole_coupling_mm_per_s": 1.34, "Vzz_1e21_V_per_m2": -3.07, "asymmetry": 0, "Vzz_axis": "along c"}}}, "ground_state": {"method": "r²SCAN+rVV10", "program": "dft", "energy_above_hull_meV_per_atom": 17, "magnetic_order": "none"}, "notes_on_the_results": {"notes": ["By Löwdin's projections, Sb's valence shell holds 1.50 s and 4.24 p electrons, of which the p orbital along the axis of Vzz holds 1.41 electrons, and the two across it 1.41 each on average. These counts move charge from anions to cations, so they compare only between sites with like neighbours, and to about 0.03 electron. In our tests an imbalance of under 0.2 electron followed the gradient poorly. In a few test crystals an s electron was worth about −19 mm/s of shift, and a p electron +1."]}, "run_times": {"this_property": ["r²SCAN+rVV10 single point with electric field gradients (9 atoms, 200 k-points): 22 s on 4 vCPUs (AMD EPYC).", "r²SCAN+rVV10 single point (9 atoms, 200 k-points): 27 s on 4 vCPUs (Intel Xeon).", "Together these used 3.3 vCPU-minutes."]}}